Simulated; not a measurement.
{"material": "amorphous SiO₂/largely crystalline HfO₂ with an oxide layer of 75% Ga and 25% Eu", "family": "dipole layers between amorphous silica and largely crystalline hafnia", "design": {"dopant": "Eu", "codopant": "Ga", "share": 75}, "added_cations_1e14_per_cm2": {"Eu": 1.81, "Ga": 5.44}, "method": "Learned potentials made this structure. NEP89 quenched the two films, and PET-MAD relaxed them, and then, with every mass set to 25 u, melted the middle of the stack at 5000 K, held it at 3200 K for 4.5 ps, cooled it to 1400 K in 9 ps and then to 100 K, and relaxed it. r²SCAN in VASP at 420 eV (PAW, Γ point, dipole correction) then relaxed it for up to 12 steps, towards 0.12 eV/Å. Atoms tagged 0 stayed where the potentials put them, and those tagged 2 moved as one body. A threshold shift is the vacuum step of a blank, which is the same stack with a layer of HfO₂, less this stack's. The learned potential is poor for open 4f shells, so it melted Y in place of Eu, and only the DFT relaxation tells the two apart. There Eu is trivalent, with its 4f electrons held in the core, so their levels are left out of the gap. Our DFT code has no PAW file of Eu, Gd or Yb with 4f in the core, so VASP calculated these cells. The undoped ones are our DFT code's.", "check_against_measurements": "This method missed its check: for six elements, differences between mean shifts were 0.32 V off, where 0.25 was allowed and predicting no change gives 0.44. That supports a large change's direction, and not its size. The other quantities are unchecked. No measured shift was compared for Eu. No measured shift was compared for Ga.", "limits": "There is no silicon channel, gate metal or fixed charge, and the layer was put at the interface by hand. The potentials have no explicit long-range electrostatics. PET-MAD's energies favour large dipoles more than r²SCAN's do, so it probably exaggerates differences between layers. The slab's free faces can set its gap. The melt's height is fixed by an assumed volume for each oxide, which the added thickness mostly repeats.", "note": "This is one small glass. Its step scatters from glass to glass by 0.6 to 1.2 V, depending on the layer, so only the mean of many is a prediction. A state's shares are of its weight inside VASP's PAW spheres, and another division would give other shares.", "zero_of_the_shifts": "The blank only adds HfO₂ to HfO₂, which should shift nothing, yet its vacuum step lies 0.26 ± 0.05 V from that of the stack with no layer, for an unknown cause. So the zero of these shifts is unsure by about that much, and those from the blank were mostly more negative than the measured ones. This layer's mean shift is negative from the blank and positive from the stack with no layer, so the calculation doesn't show which way it moves a threshold.", "threshold_shift_of_all_cells_V": {"mean": -0.096, "standard_error": 0.076, "cells": 128, "mean_from_the_stack_with_no_layer": 0.169}, "r2SCAN": {"vacuum_step_hafnia_less_silica_eV": -2.761, "slab_gap_eV": 3.204, "highest_filled_state_shares": {"Si": 0.0, "O": 0.89, "Hf": 0.0, "Eu": 0.11, "Ga": 0.0}, "lowest_empty_state_shares": {"Si": 0.0, "O": 0.16, "Hf": 0.81, "Eu": 0.0, "Ga": 0.02}, "threshold_shift_V": 1.16, "largest_force_left_eV_per_angstrom": 0.094, "dopants": {"Eu": {"effective_coordination_number": 4.94, "oxygen_bond_angstrom": 2.278, "share_of_its_oxygens_on_Si": 0.4, "share_of_its_oxygens_on_Hf": 0.5}, "Ga": {"effective_coordination_number": 3.92, "oxygen_bond_angstrom": 1.864, "share_of_its_oxygens_on_Si": 0.32, "share_of_its_oxygens_on_Hf": 0.63}}, "Si_O_Si_bridges": 43, "oxygens_on_one_Si": 10, "O_O_bonds": 0}, "structure_from_the_learned_potentials": {"cell_angstrom": [10.5, 10.5, 29.0], "elements": "Si Si Si Si O Si O O O O O O O O Si O Si O O O O Si Si O Si O Si Si O Si O Si O O Si O O Si Si O Si O O O Si O Si O O O O O O O O Si O O O Si O O O O O O Si O O O Si O O O O Hf Hf Hf O O Hf O Hf O Hf O O Hf O O Hf Hf O O Hf Hf O O Hf Hf O O O O Hf O O Hf O Hf O O Hf O O O O O O O Hf O O O O Hf Hf O O O O O Hf Hf O O O O O O O O Hf Hf Eu O Ga O Ga Eu Ga O O O O O O O O Ga O Ga Ga O", "tags": "10110101010010101001100110010000001010010001110011011111001011010101111012222222211112211112212111111122111221212121221211121121221112221212222211111111111111111111", "positions_angstrom": [[4.143, 1.185, 11.206], [0.029, 0.477, 6.391], [3.787, 0.874, 14.286], [1.31, 1.111, 10.043], [0.359, 4.674, 5.752], [9.151, 2.47, 11.269], [9.82, 3.483, 7.774], [8.32, 1.173, 11.764], [0.684, 6.24, 7.962], [7.17, 9.225, 12.164], [0.181, 1.954, 5.74], [3.672, 9.9, 8.043], [10.265, 7.536, 10.25], [10.15, 7.222, 5.763], [4.383, 3.848, 9.692], [7.643, 7.976, 5.841], [10.312, 6.17, 9.356], [6.54, 6.491, 7.639], [8.519, 3.264, 5.471], [4.809, 0.005, 10.305], [1.334, 8.015, 12.397], [5.299, 6.483, 8.651], [2.772, 0.63, 7.442], [1.76, 4.1, 12.496], [8.334, 10.069, 11.487], [7.267, 3.893, 7.693], [9.726, 9.904, 8.912], [1.925, 4.844, 11.092], [4.418, 3.445, 8.143], [9.18, 8.419, 6.268], [9.658, 9.838, 5.592], [4.358, 3.107, 6.572], [4.987, 6.878, 5.56], [2.139, 1.494, 8.67], [9.076, 3.237, 14.25], [1.559, 10.446, 6.6], [4.01, 7.984, 12.715], [0.732, 6.16, 6.332], [6.57, 6.749, 6.051], [5.207, 8.0, 9.266], [3.713, 6.039, 6.223], [9.44, 8.628, 7.887], [3.912, 6.239, 7.827], [4.804, 2.607, 10.693], [4.177, 9.249, 9.477], [2.767, 6.204, 11.268], [8.556, 4.02, 8.648], [9.779, 0.637, 7.836], [4.395, 0.923, 12.788], [10.495, 2.506, 14.649], [2.232, 6.563, 5.83], [0.14, 2.065, 10.683], [5.288, 5.243, 9.755], [9.764, 9.488, 12.043], [8.393, 3.217, 10.041], [10.29, 7.955, 11.869], [7.074, 5.351, 5.4], [8.817, 5.601, 8.971], [9.129, 3.408, 12.624], [9.993, 3.36, 6.163], [0.494, 5.091, 10.372], [2.509, 1.106, 11.132], [3.708, 4.437, 5.875], [0.62, 10.154, 9.727], [3.584, 1.677, 6.483], [9.326, 6.996, 12.71], [7.146, 3.866, 6.069], [2.822, 4.024, 10.04], [2.961, 8.661, 10.377], [8.43, 9.955, 9.856], [2.78, 7.749, 11.712], [5.812, 2.971, 5.839], [2.155, 2.623, 18.604], [0.772, 6.655, 23.547], [7.775, 6.654, 23.54], [4.275, 0.036, 22.069], [6.024, 2.7, 23.17], [7.774, 0.038, 22.071], [6.024, 4.171, 21.777], [9.526, 6.699, 21.584], [9.523, 2.7, 23.176], [8.003, 0.249, 19.99], [9.942, 8.112, 16.415], [6.051, 9.335, 18.664], [2.284, 7.148, 19.471], [6.026, 6.698, 21.584], [9.525, 4.171, 21.786], [6.085, 4.119, 18.921], [0.232, 7.895, 18.922], [3.711, 7.248, 15.993], [9.525, 9.544, 19.35], [7.775, 5.285, 22.067], [7.77, 3.848, 23.597], [4.864, 1.663, 15.196], [0.775, 5.287, 22.072], [6.36, 2.281, 16.218], [2.714, 0.551, 17.197], [4.27, 7.188, 19.633], [2.46, 9.135, 16.486], [2.535, 0.679, 19.187], [2.372, 1.657, 14.481], [4.342, 4.473, 19.88], [2.521, 1.451, 21.587], [2.523, 9.424, 21.786], [9.324, 2.432, 19.576], [0.768, 0.022, 19.986], [2.566, 8.93, 18.5], [0.772, 0.038, 22.072], [6.026, 1.448, 21.587], [6.2, 7.524, 19.532], [2.52, 6.702, 21.589], [7.388, 2.655, 19.546], [4.274, 5.286, 22.068], [2.029, 4.247, 15.587], [4.276, 6.652, 23.542], [9.57, 4.147, 18.55], [9.523, 9.422, 21.781], [4.275, 3.845, 23.595], [4.314, 0.328, 19.958], [6.025, 9.42, 21.78], [6.157, 0.826, 19.213], [9.915, 1.314, 18.157], [7.446, 5.514, 19.796], [0.774, 1.405, 23.547], [9.253, 6.417, 17.352], [9.492, 6.264, 19.394], [2.524, 2.7, 23.172], [8.82, 9.356, 17.536], [7.773, 9.096, 23.597], [0.771, 9.098, 23.598], [0.793, 5.641, 20.057], [2.318, 5.748, 18.0], [6.921, 9.077, 16.731], [2.523, 7.95, 23.174], [4.275, 9.095, 23.596], [0.774, 3.848, 23.6], [8.247, 7.982, 19.759], [7.774, 1.405, 23.546], [5.933, 9.044, 15.064], [4.273, 1.403, 23.541], [2.524, 4.172, 21.783], [9.524, 1.451, 21.59], [6.025, 7.948, 23.17], [9.523, 7.949, 23.17], [7.437, 7.594, 13.488], [4.682, 4.676, 17.277], [4.534, 8.059, 14.404], [8.364, 8.247, 15.329], [1.638, 3.302, 14.05], [0.917, 1.586, 16.474], [5.302, 6.123, 16.316], [6.368, 7.122, 17.488], [7.833, 2.4, 14.882], [5.751, 6.424, 14.572], [5.296, 2.343, 18.185], [7.108, 4.09, 17.072], [6.871, 0.627, 17.149], [9.152, 4.655, 15.071], [0.618, 9.851, 16.211], [3.184, 4.134, 18.448], [3.46, 9.826, 14.823], [8.822, 4.701, 16.849], [2.254, 5.922, 16.134], [1.241, 7.41, 15.894]]}, "structure_after_r2SCAN": {"cell_angstrom": [10.5, 10.5, 29.0], "elements": "Si Si Si Si O Si O O O O O O O O Si O Si O O O O Si Si O Si O Si Si O Si O Si O O Si O O Si Si O Si O O O Si O Si O O O O O O O O Si O O O Si O O O O O O Si O O O Si O O O O Hf Hf Hf O O Hf O Hf O Hf O O Hf O O Hf Hf O O Hf Hf O O Hf Hf O O O O Hf O O Hf O Hf O O Hf O O O O O O O Hf O O O O Hf Hf O O O O O Hf Hf O O O O O O O O Hf Hf Eu O Ga O Ga Eu Ga O O O O O O O O Ga O Ga Ga O", "tags": "10110101010010101001100110010000001010010001110011011111001011010101111012222222211112211112212111111122111221212121221211121121221112221212222211111111111111111111", "positions_angstrom": [[4.242, 1.221, 11.139], [0.029, 0.477, 6.391], [3.958, 1.035, 14.194], [1.36, 1.104, 10.058], [0.359, 4.674, 5.752], [9.224, 2.483, 11.233], [9.82, 3.483, 7.774], [8.423, 1.186, 11.785], [0.684, 6.24, 7.962], [7.045, 9.317, 12.085], [0.181, 1.954, 5.74], [3.672, 9.9, 8.043], [10.304, 7.562, 10.189], [10.15, 7.222, 5.763], [4.419, 3.874, 9.673], [7.643, 7.976, 5.841], [10.315, 6.167, 9.332], [6.54, 6.491, 7.639], [8.519, 3.264, 5.471], [4.918, 0.052, 10.237], [1.366, 8.131, 12.339], [5.299, 6.483, 8.651], [2.772, 0.63, 7.442], [1.873, 4.339, 12.486], [8.284, 10.099, 11.465], [7.267, 3.893, 7.693], [9.726, 9.904, 8.912], [1.961, 4.942, 11.012], [4.418, 3.445, 8.143], [9.18, 8.419, 6.268], [9.658, 9.838, 5.592], [4.358, 3.107, 6.572], [4.987, 6.878, 5.56], [2.139, 1.494, 8.67], [9.215, 3.424, 14.138], [1.559, 10.446, 6.6], [4.023, 7.955, 12.672], [0.732, 6.16, 6.332], [6.57, 6.749, 6.051], [5.216, 8.0, 9.274], [3.713, 6.039, 6.223], [9.44, 8.628, 7.887], [3.912, 6.239, 7.827], [4.88, 2.646, 10.646], [4.24, 9.292, 9.453], [2.737, 6.348, 11.056], [8.556, 4.02, 8.648], [9.779, 0.637, 7.836], [4.576, 1.032, 12.71], [10.625, 2.71, 14.604], [2.232, 6.563, 5.83], [0.221, 2.092, 10.689], [5.327, 5.259, 9.761], [9.617, 9.356, 12.095], [8.411, 3.18, 10.018], [10.345, 7.921, 11.803], [7.074, 5.351, 5.4], [8.817, 5.601, 8.971], [9.244, 3.493, 12.521], [9.993, 3.36, 6.163], [0.5, 5.085, 10.336], [2.602, 1.11, 11.109], [3.708, 4.437, 5.875], [0.599, 10.169, 9.776], [3.584, 1.677, 6.483], [9.509, 6.829, 12.615], [7.146, 3.866, 6.069], [2.864, 4.049, 10.042], [3.003, 8.814, 10.376], [8.426, 9.977, 9.848], [2.804, 7.837, 11.645], [5.812, 2.971, 5.839], [2.491, 2.769, 18.475], [1.155, 6.794, 23.341], [8.159, 6.793, 23.334], [4.658, 0.174, 21.864], [6.407, 2.839, 22.964], [8.158, 0.176, 21.865], [6.408, 4.31, 21.572], [9.91, 6.838, 21.379], [9.907, 2.838, 22.971], [8.339, 0.376, 19.828], [10.177, 8.348, 16.122], [6.419, 9.514, 18.497], [2.664, 7.329, 19.309], [6.409, 6.837, 21.378], [9.908, 4.31, 21.58], [6.47, 4.293, 18.789], [0.612, 8.099, 18.85], [3.95, 7.404, 15.905], [9.895, 9.743, 19.14], [8.158, 5.424, 21.861], [8.154, 3.986, 23.392], [5.031, 1.808, 15.129], [1.158, 5.426, 21.867], [6.515, 2.509, 16.11], [3.028, 0.708, 17.038], [4.64, 7.439, 19.48], [2.712, 9.301, 16.349], [2.92, 0.8, 19.021], [2.549, 1.839, 14.37], [4.707, 4.731, 19.708], [2.904, 1.59, 21.382], [2.907, 9.562, 21.58], [9.681, 2.654, 19.431], [1.157, 0.182, 19.809], [2.92, 9.114, 18.355], [1.156, 0.176, 21.867], [6.41, 1.587, 21.381], [6.575, 7.716, 19.345], [2.904, 6.841, 21.383], [7.759, 2.823, 19.413], [4.658, 5.425, 21.863], [2.174, 4.389, 15.554], [4.659, 6.791, 23.337], [9.944, 4.291, 18.308], [9.907, 9.561, 21.575], [4.658, 3.984, 23.39], [4.698, 0.476, 19.785], [6.408, 9.559, 21.574], [6.532, 0.987, 19.047], [10.189, 1.402, 18.101], [7.858, 5.658, 19.627], [1.157, 1.544, 23.342], [9.628, 6.642, 17.162], [9.873, 6.482, 19.198], [2.908, 2.838, 22.967], [9.111, 9.464, 17.37], [8.156, 9.235, 23.392], [1.154, 9.236, 23.392], [1.151, 5.787, 19.869], [2.705, 5.932, 17.861], [7.196, 9.301, 16.56], [2.906, 8.089, 22.968], [4.658, 9.233, 23.391], [1.158, 3.987, 23.394], [8.613, 8.155, 19.586], [8.158, 1.544, 23.341], [6.041, 9.191, 15.048], [4.657, 1.542, 23.336], [2.908, 4.311, 21.578], [9.907, 1.59, 21.385], [6.408, 8.087, 22.964], [9.907, 8.088, 22.965], [7.616, 7.614, 13.297], [5.015, 4.755, 17.075], [4.719, 8.193, 14.275], [8.56, 8.503, 15.1], [1.769, 3.475, 13.986], [1.209, 1.857, 16.432], [5.569, 6.298, 16.199], [6.694, 7.28, 17.336], [7.946, 2.633, 14.766], [5.935, 6.563, 14.431], [5.62, 2.536, 18.119], [7.435, 4.257, 16.978], [7.153, 0.85, 16.979], [9.286, 4.89, 14.87], [0.878, 10.037, 16.114], [3.539, 4.283, 18.288], [3.615, 9.982, 14.67], [9.123, 4.926, 16.672], [2.491, 6.094, 16.006], [1.491, 7.591, 15.75]]}, "run_times": ["melt and quench of 2 cells with the learned potential PET-MAD, 64 runs (164 atoms): 3,142 to 5,667 s each on 4 vCPUs (AMD EPYC).", "r²SCAN relaxation in VASP, 128 runs (164 atoms): 1,102 to 7,473 s each on 16 vCPUs (AMD EPYC, Intel Xeon).", "HSE06 single point in VASP, 4 runs (164 atoms): 1,458 to 1,995 s each on 16 vCPUs (AMD EPYC, Intel Xeon)."]}